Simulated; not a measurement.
{"formula": "C18H24N10O12Zn", "space_group": "P-1", "property": "spin–orbit splittings at the band edges", "method": {"name": "r²SCAN with spin–orbit coupling", "program": "dft", "known_error": "In our tests on 11 semiconductors with no atom heavier than tellurium, r²SCAN's split-off energies were typically 5% under the measured ones (in Carrier and Wei, arXiv:cond-mat/0403409), while its gaps are usually too narrow, and its spin splittings have had only one test against measurement (Sakano et al., arXiv:1205.3005)."}, "notes": ["The bands, and so the gap, were made self-consistent with spin–orbit coupling, with no atom moved.", "The crystal has an inversion, which with time reversal keeps every level twofold, so no band's spins are split.", "Coordinates of k are in the reciprocal axes of the conventional cell.", "The remaining notes are on the crystal's structure and ground state.", "In a crystal of molecules, the gap in r²SCAN+rVV10 was typically 35 to 45% narrower than by G₀W₀ in our tests."], "values": {"r²SCAN_gap_without_the_coupling_eV": 3.03, "r²SCAN_gap_with_the_coupling_eV": 3.03, "valence_top_at": "near k = (0.07, 0.51, −0.14)", "conduction_bottom_at": "zone-boundary point k = (0, 0, 0.5)", "valence_spin_splitting_meV": 0, "valence_spin_splitting_coefficient_α_eV_Å": 0, "conduction_spin_splitting_meV": 0, "conduction_spin_splitting_coefficient_α_eV_Å": 0}, "structure": {"cell": {"a": 7.232, "b": 6.972, "c": 12.713, "alpha": 85.78, "beta": 83.56, "gamma": 65.4}, "sites": [["Zn", "1a", 0, 0, 0], ["C", "2i", 0.1764, 0.8522, 0.325], ["C", "2i", 0.1852, 0.9092, 0.2093], ["C", "2i", 0.26, 0.3888, 0.1738], ["C", "2i", 0.3144, 0.3031, 0.3657], ["C", "2i", 0.2994, 0.691, 0.6651], ["C", "2i", 0.3894, 0.3444, 0.2648], ["C", "2i", 0.3782, 0.7327, 0.5653], ["C", "2i", 0.4295, 0.2637, 0.451], ["C", "2i", 0.4171, 0.6531, 0.7497], ["O", "2i", 0.0323, 0.934, 0.1626], ["O", "2i", 0.0783, 0.407, 0.1942], ["O", "2i", 0.0443, 0.6964, 0.9793], ["O", "2i", 0.3163, 0.9364, 0.9666], ["O", "2i", 0.3405, 0.4066, 0.0825], ["O", "2i", 0.345, 0.9251, 0.1708], ["N", "2i", 0.0219, 0.8227, 0.3839], ["N", "2i", 0.0775, 0.7736, 0.4801], ["N", "2i", 0.262, 0.2073, 0.7815], ["N", "2i", 0.2626, 0.7744, 0.4768], ["N", "2i", 0.3293, 0.8219, 0.382], ["H", "2i", 0.0025, 0.6515, 0.9176], ["H", "2i", 0.1566, 0.5755, 0.0105], ["H", "2i", 0.1463, 0.3563, 0.7928], ["H", "2i", 0.1641, 0.303, 0.3776], ["H", "2i", 0.1495, 0.6891, 0.6771], ["H", "2i", 0.2181, 0.1394, 0.7263], ["H", "2i", 0.2738, 0.1195, 0.8516], ["H", "2i", 0.3441, 0.9537, 0.0393], ["H", "2i", 0.3715, 0.2312, 0.5293], ["H", "2i", 0.3581, 0.6207, 0.8279], ["H", "2i", 0.4033, 0.2064, 0.7601], ["H", "2i", 0.4249, 0.7972, 0.9472]], "relaxed_in": "r²SCAN+rVV10", "starting_structure": "a measured one from the Crystallography Open Database"}, "ground_state": {"method": "r²SCAN+rVV10", "program": "dft", "energy_above_hull_meV_per_atom": 182, "magnetic_order": "none"}, "notes_on_the_results": {"notes": ["Without the coupling, neither edge is a threefold level that lies clear of the other bands, so no split-off energy is given."]}, "run_times": {"this_property": ["r²SCAN single point, 2 runs (65 atoms): 13 s (80 k-points) and 19 s (18 k-points) on 16 vCPUs.", "r²SCAN single point with band energies, 2 runs (65 atoms, 18 k-points): 34 s (bands at 45 k-points) and 67 s (bands at 88 k-points) on 16 vCPUs (Intel Xeon).", "r²SCAN+SOC single point with band energies (65 atoms, 18 k-points, with a search for the band edges over many further k-points): 43 s on 16 vCPUs (Intel Xeon).", "Together these used 47 vCPU-minutes."]}}